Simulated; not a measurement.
{"formula": "WSi", "space_group": "P4/nmm", "property": "electron–phonon coupling and superconductivity", "method": {"name": "Harmonic phonons and their coupling to the electrons by linear response in PBEsol, with spin–orbit coupling, and then the isotropic Eliashberg equations, with an assumed μ* of 0.13, the conventional value (arXiv:cond-mat/9604124), which we take at the phonons' root mean square energy", "program": "dft", "known_error": "In our tests on 11 heavy superconductors it gave 0.4 to 3.4 times the measured transition temperatures, and typically 0.8 times."}, "notes": ["The mesh of phonons stands for a supercell 13 Å wide. The electrons' smearing of 0.4 eV, with which the phonons were calculated, can hide a weak charge-density wave. For the sums over the Fermi surface, the phonons and their coupling were interpolated onto a much denser mesh.", "A transition temperature of zero means that none was found down to 0.1 K.", "It's in PBEsol since we don't run r²SCAN's linear response with spin–orbit coupling."], "caution": "Some of these results are doubtful; see the notes after them.", "structure": {"origin_choice": 2, "cell": {"a": 3.168, "c": 5.576}, "sites": [["W", "2c", 0.25, 0.25, 0.1503], ["Si", "2c", 0.25, 0.25, 0.6248]], "relaxed_in": "r²SCAN", "starting_structure": "a calculated one, made by putting other elements into a structure from the Materials Project or the Crystallography Open Database and relaxing it with the learned potential PET-OMat"}, "values": {"electron_phonon_coupling_lambda": 0.15, "lambda_by_the_element_that_moves": {"W": 0.11, "Si": 0.04}, "three_lowest_branches_share_of_lambda_percent": 33, "most_strongly_coupled_share_of_the_zone_that_gives_half_of_lambda_percent": 25, "superconducting_temperature_K": 0.0, "superconducting_temperature_at_other_mu_star_K": {"0.10": 0, "0.16": 0}, "superconducting_temperature_anisotropic_K": 0.0, "sommerfeld_coefficient_with_phonon_enhancement_mJ_per_K2_per_mol_of_formula_units": 0.95, "states_of_both_spins_at_fermi_level_per_eV_per_atom": 0.17, "plasma_energy_eV": 3.1, "root_mean_square_fermi_speed_1e6_m_per_s": 0.54, "coupling_weighted_logarithmic_mean_phonon_energy_meV": 22, "coupling_weighted_root_mean_square_phonon_energy_meV": 27, "lambda_times_mean_square_phonon_energy_meV2": 110, "phonon_energy_below_which_half_of_lambda_lies_meV": 20, "highest_phonon_energy_meV": 52}, "ground_state": {"method": "r²SCAN", "program": "dft", "energy_above_hull_meV_per_atom": 6, "magnetic_order": "none"}, "notes_on_the_results": {"notes": ["The values aren't for the structure given, but for the one to which it relaxes again in PBEsol without spin–orbit coupling, where its volume is 0.6% smaller.", "The density of states is averaged over much less than 0.1 eV, and a mean over that range differs from it.", "With an eighth of the points on the mesh for the Fermi surface, λ comes out within 1%. The full mesh's density of states is within 3% of the converged one. The phonons' own mesh wasn't refined."]}, "run_times": {"this_property": ["PBEsol single point (4 atoms, 150 k-points): 4 s on 4 vCPUs (AMD EPYC).", "PBEsol relaxation, 2 runs (4 atoms): 7 s (648 k-points, 5 steps) and 11 s (3,600 k-points, 6 steps) on 4 vCPUs.", "PBEsol+SOC DFPT electron–phonon coupling with its ground state, Boltzmann resistivity and Eliashberg equations (4 atoms, 864 k-points, 32-point q-mesh, 16,384-point fine k- and q-mesh): 10 min on 60 vCPUs (AMD EPYC).", "Together these used 10 vCPU-hours."]}}